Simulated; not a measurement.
{"formula": "Sr2HfRuO6", "space_group": "Fm-3m", "property": "magnetic moments under pressure", "method": {"name": "r²SCAN, from cells of slightly less and more volume with the shape and atoms relaxed, at 0 K", "program": "dft", "known_error": "In our tests of r²SCAN on three strongly magnetic metals, the net moment's fall with pressure was within 12% of the measured one in two of them, but three times too small in YFe₂, and in 29 crystals whose d ln m/d ln V was 1 or more, another meta-GGA found no magnetic order in half, and typically differed by a factor of two in the rest."}, "notes": ["The values leave out spin–orbit coupling.", "The remaining notes are on the crystal's structure and ground state.", "Without a U, r²SCAN can turn an insulating oxide or halide with moments into a metal.", "The magnetic orders were compared without spin–orbit coupling, which is strong on Ru, and can change which is lowest.", "r²SCAN can give a metal moments that are too large, or that the real one lacks, and can choose the wrong order."], "caution": "The crystal's structure or ground state is in some doubt; see the notes after the results.", "values": {"log_moment_slope_with_log_volume": 0.09, "hydrostatic_bulk_modulus_GPa": 185}, "structure": {"cell": {"a": 8.035}, "sites": [["Sr", "8c", 0.25, 0.25, 0.25], ["Hf", "4a", 0, 0, 0], ["Ru", "4b", 0.5, 0.5, 0.5], ["O", "24e", 0.2546, 0, 0]], "relaxed_in": "r²SCAN", "starting_structure": "a calculated one from the Alexandria database"}, "ground_state": {"method": "r²SCAN", "program": "dft", "energy_above_hull_meV_per_atom": 16, "magnetic_order": "ferromagnetic"}, "notes_on_the_results": {"notes": ["With 2% less and more volume (steps of 0.02 in ln V), and the shape and atoms relaxed, in the same magnetic order, the pressure changes by +3.86 and −3.53 GPa, which is a bulk modulus of 185 GPa.", "The integral of the spin density's size, which is 0.22 μB per atom, changes by −0.18% when squeezed and by +0.19% when stretched, so d ln m/d ln V is 0.09. The net moment doesn't change.", "The remaining notes are on the crystal's structure and ground state.", "The Ru ions lie on a symmetry axis and, by a rough count from the net moment, may have their d level partly filled. Uniform strains that split it led to no clearly lower state, but no run started from a Jahn–Teller distortion that alternates from ion to ion. So r²SCAN could have missed a gap that needs such a distortion, or an order of the orbitals or charges."]}, "run_times": {"this_property": ["r²SCAN relaxation in a fixed cell, 3 runs (10 atoms, 9×9×9 k-mesh, spin-polarised): from 14 s (1 step) to 20 s (3 steps) on 16 vCPUs (Intel Xeon), summing to 51 s."]}}